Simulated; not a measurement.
{"formula": "Sr5Mn3O12F", "space_group": "P6_3/m", "property": "phonon spectrum", "method": {"name": "harmonic phonons by finite displacements in r²SCAN+U", "program": "The DFT code for the forces and phonopy 4.13 for the interpolation, with our own scripts for the force constants and sums", "known_error": "In our tests of r²SCAN on magnetic insulators, mostly with a U, the highest optical frequency at Γ, without any longitudinal shift, was typically 1% from the measured one and at worst 35% (17 crystals), and the entropy, which lacks the spins' part, up to 22% too low (4)."}, "notes": ["The force constants are from frozen waves at 4 distinct wavevectors, on a superlattice that is at least 14 Å across.", "The LO–TO splitting is from Born charges and ε∞ found by perturbation theory with PBEsol+U, on the crystal as relaxed in PBEsol+U, with a U of 3.9 eV on Mn, so the longitudinal modes and the highest frequency are less sure than the rest.", "The sums over the modes are given whether or not the crystal survives to each temperature, and leave out anharmonicity, thermal expansion and the spins' part.", "An instability between the calculated wavevectors could be missed, as could a weak one to a uniform strain.", "The Debye temperature is that of a Debye spectrum with the same mean frequency, and can lie far from the usual one, which rests on the sound waves.", "The dispersion's lines are in the reciprocal axes of the conventional cell, and run from Γ up to the wave that doubles the primitive cell. A point with * is interpolated, which is least sure for the lowest branches, and can make a real mode imaginary. At ζ = 0 the longitudinal modes have their shift for that direction. Only the lowest and the highest modes are listed, and … stands for the rest.", "The remaining notes are on the crystal's structure and ground state.", "In our tests on oxides, the gap in r²SCAN with a U missed measured ones by 0.5 eV on average, and was about as often too wide as too narrow.", "r²SCAN+U can choose the wrong magnetic order, or give one to a crystal that really has none."], "caution": "The crystal's structure or ground state is in some doubt; see the notes after the results.", "values": {"has_imaginary_modes": false, "highest_frequency_cm-1": 869, "optical_frequencies_at_gamma_cm-1": [40, 40, 60, 67, 67, 70, 70, 73, 82, 82, 86, 86, 90, 90, 98, 98, 106, 109, 116, 117, 124, 126, 126, 128, 134, 135, 139, 139, 140, 140, 146, 147, 147, 154, 154, 158, 160, 160, 161, 171, 171, 174, 174, 179, 179, 183, 183, 184, 184, 189, 190, 195, 197, 204, 204, 206, 208, 219, 219, 234, 235, 235, 243, 243, 248, 279, 279, 283, 283, 323, 323, 328, 328, 328, 331, 335, 338, 338, 340, 341, 341, 349, 349, 355, 355, 363, 363, 366, 366, 373, 374, 374, 377, 384, 387, 397, 397, 403, 403, 777, 778, 778, 786, 786, 788, 788, 794, 797, 798, 798, 800, 800, 814, 820, 826, 826, 829, 831, 831, 835, 841, 841, 869], "frequencies_at_zone_boundary_cm-1": {"M": [39, 46, 49, 54, 56, 67, 68, 68, 79, 79, 80, 83, 88, 90, 92, 94, 94, 95, 95, 100, 102, 102, 107, 110, 111, 120, 124, 126, 129, 132, 133, 137, 137, 139, 144, 152, 156, 159, 160, 161, 169, 170, 173, 173, 177, 177, 180, 181, 184, 185, 185, 189, 190, 190, 194, 196, 208, 210, 215, 217, 222, 231, 232, 233, 239, 240, 246, 247, 280, 282, 285, 300, 323, 324, 326, 328, 331, 331, 334, 334, 336, 340, 341, 345, 345, 351, 355, 356, 362, 363, 366, 366, 372, 379, 380, 382, 385, 392, 392, 399, 407, 408, 777, 778, 784, 786, 788, 789, 790, 793, 795, 801, 803, 804, 811, 813, 825, 828, 830, 830, 831, 832, 834, 859, 859, 869], "A": [54, 54, 54, 54, 67, 67, 67, 67, 77, 77, 84, 84, 84, 84, 106, 106, 111, 111, 111, 111, 116, 116, 118, 118, 118, 118, 122, 122, 137, 137, 137, 137, 140, 140, 144, 144, 149, 149, 160, 160, 160, 160, 164, 164, 176, 176, 176, 176, 187, 187, 187, 187, 188, 188, 199, 199, 212, 212, 212, 212, 212, 212, 240, 240, 240, 240, 240, 240, 281, 281, 281, 281, 327, 327, 327, 327, 332, 332, 342, 342, 342, 342, 350, 350, 350, 350, 351, 351, 361, 361, 361, 361, 378, 378, 385, 385, 386, 386, 386, 386, 402, 402, 778, 778, 778, 778, 789, 789, 789, 789, 794, 794, 826, 826, 826, 826, 826, 826, 833, 833, 834, 834, 834, 834, 854, 854], "L": [61, 61, 64, 64, 66, 66, 76, 76, 77, 77, 85, 85, 89, 89, 95, 95, 99, 99, 105, 105, 115, 115, 115, 115, 120, 120, 132, 132, 135, 135, 142, 142, 146, 146, 150, 150, 152, 152, 153, 153, 160, 160, 162, 162, 172, 172, 178, 178, 183, 183, 187, 187, 191, 191, 192, 192, 204, 204, 213, 213, 220, 220, 239, 239, 239, 239, 244, 244, 282, 282, 286, 286, 326, 326, 327, 327, 331, 331, 336, 336, 340, 340, 349, 349, 350, 350, 358, 358, 362, 362, 364, 364, 374, 374, 381, 381, 387, 387, 390, 390, 401, 401, 778, 778, 781, 781, 786, 786, 790, 790, 798, 798, 812, 812, 825, 825, 827, 827, 828, 828, 835, 835, 841, 841, 858, 858]}, "dispersion_cm-1": {"(ζ, 0, 0)": {"ζ = 0": [0, 0, 0, 40, 40, 60, 67, 67, 70, 73, 75, 82, 82, 86, 86, 90, 90, 98, 98, 106, 109, 116, 117, "…", 834, 835, 841, 863, 869], "ζ = 1/4*": [25, 27, 43, 47, 51, 64, 66, 72, 73, 75, 78, 78, 79, 84, 88, "…", 833, 834, 848, 864, 869], "ζ = 1/2": [39, 46, 49, 54, 56, 67, 67, 68, 79, 79, 80, 83, 88, 91, 92, "…", 832, 833, 859, 859, 869]}, "(ζ, ζ, 0)": {"ζ = 0": [0, 0, 0, 40, 40, 60, 67, 67, 70, 73, 75, 82, 82, 86, 86, 90, 90, 98, 98, 106, 109, 116, 117, "…", 834, 835, 841, 863, 869], "ζ = 1/3*": [42, 56, 56, 59, 60, 61, 61, 66, 66, 78, 87, 88, 88, 91, 91, 98, 98, 99, 99, 100, 103, 103, 103, "…", 829, 829, 831, 833, 833, 862, 862, 864], "ζ = 1/2": [39, 46, 49, 54, 56, 67, 67, 68, 79, 79, 80, 83, 88, 91, 92, "…", 832, 833, 859, 859, 869]}, "(0, 0, ζ)": {"ζ = 0": [0, 0, 0, 40, 40, 60, 67, 67, 70, 70, 77, 82, 82, 86, 86, 90, 90, 98, 98, 106, 109, 117, 118, 126, 126, 126, "…", 831, 831, 835, 841, 841, 850, 869], "ζ = 1/4*": [30, 30, 55, 55, 63, 64, 64, 67, 72, 72, 80, 80, 80, 86, 86, 98, 98, 104, 104, 109, 112, 118, 119, "…", 833, 833, 840, 840, 851, 863], "ζ = 1/2": [54, 54, 54, 54, 67, 67, 67, 67, 77, 77, 84, 84, 84, 84, 106, 106, 111, 111, 111, 111, 115, 115, 118, 118, 118, 118, 122, 122, 137, 137, 137, 137, 140, 140, 144, 144, 149, 149, 160, 160, 160, 160, 164, 164, "…", 826, 826, 826, 826, 826, 826, 833, 833, 834, 834, 834, 834, 854, 854]}}, "density_of_states": {"bin_width_cm-1": 50, "percent_of_modes": [1, 13, 14, 16, 10, 3, 10, 12, 1, 0, 0, 0, 0, 0, 0, 8, 9, 2]}, "mean_frequency_cm-1": 327, "mean_frequency_by_element_cm-1": {"Sr": 132, "Mn": 369, "O": 408, "F": 219}, "debye_temperature_of_the_mean_frequency_K": 628, "widest_gap_cm-1": 367, "branch_groups": [{"branches": 68, "range_cm-1": [0, 252], "kinetic_energy_percent": {"Sr": 43, "O": 40, "Mn": 14}}, {"branches": 4, "range_cm-1": [279, 302], "kinetic_energy_percent": {"F": 80}}, {"branches": 30, "range_cm-1": [323, 410], "kinetic_energy_percent": {"O": 86, "Mn": 12}}, {"branches": 24, "range_cm-1": [777, 869], "kinetic_energy_percent": {"O": 80, "Mn": 20}}], "zero_point_energy_meV_per_atom": 60.9, "vibrational_free_energy_meV_per_atom": {"50 K": 61, "100 K": 58, "200 K": 45, "298 K": 24, "600 K": -77, "1000 K": -268}, "vibrational_entropy_J_per_K_mol_atoms": {"50 K": 2.2, "100 K": 7.4, "200 K": 16.9, "298 K": 24.2, "600 K": 39.4, "1000 K": 51.5}, "isochoric_heat_capacity_J_per_K_mol_atoms": {"50 K": 4.6, "100 K": 10.6, "200 K": 16.7, "298 K": 19.7, "600 K": 23.1, "1000 K": 24.2}, "isochoric_specific_heat_at_298_K_J_per_g_K": 0.508, "mean_on_site_force_constant_N_per_m": {"Sr": 109, "Mn": 697, "O": 221, "F": 64}, "rms_displacement_along_one_axis_at_298_K_Å": {"Sr": 0.095, "Mn": 0.079, "O": 0.117, "F": 0.148}, "rms_displacement_along_one_axis_at_0_K_Å": {"Sr": 0.042, "Mn": 0.04, "O": 0.065, "F": 0.074}, "rms_displacement_by_axis_at_298_K_Å": {"Sr": {"c": 0.086, "perpendicular to c": 0.099}, "Mn": {"c": 0.081, "perpendicular to c": 0.079}, "O": {"c": 0.111, "perpendicular to c": 0.12}, "F": {"c": 0.208, "perpendicular to c": 0.106}}}, "structure": {"cell": {"a": 9.925, "c": 7.433}, "sites": [["Sr", "4f", "1/3", "2/3", 0.0017], ["Sr", "6h", 0.2508, 0.011, 0.25], ["Mn", "6h", 0.0304, 0.6321, 0.25], ["O", "6h", 0.126, 0.5307, 0.25], ["O", "6h", 0.482, 0.3169, 0.25], ["O", "12i", 0.0934, 0.7506, 0.0695], ["F", "2a", 0, 0, 0.25]], "relaxed_in": "r²SCAN+U (U = 1.7 eV on Mn)", "starting_structure": "a guess, made by putting other elements into another crystal's structure, and relaxing or resizing it with learned potentials"}, "ground_state": {"method": "r²SCAN+U", "program": "dft", "energy_above_hull_meV_per_atom": 4, "magnetic_order": "ferromagnetic", "kind_of_order_is_decided_in_this_method": false}, "notes_on_the_results": {"notes": ["The optical frequencies at Γ are without the shift of the longitudinal modes, which takes none above the highest.", "The zone's boundary is listed only where a wave doubles the cell. The softest mode there has 37% of its kinetic energy on O, 36% on Sr and 20% on F. F moves furthest.", "The forces are those of its calculated ferromagnetic order at 0 K.", "The remaining notes are on the crystal's structure and ground state.", "The magnetic order is undecided, since the lowest states are too close to rank with confidence.", "The gap depends on the order: in r²SCAN+U and on the same k-points, another state, with opposed spins and no net moment, has a gap that is 0.07 eV wider."]}, "run_times": {"this_property": ["r²SCAN+U single point, 108 runs (spin-polarised): from 43 s (42 atoms, 72 k-points) to 16 min (84 atoms, 36 k-points) on 16 vCPUs, summing to 8.7 h.", "PBEsol+U single point, 2 runs (42 atoms, 3×3×3 k-mesh, spin-polarised): 75 to 89 s each on 4 vCPUs (Intel Xeon).", "PBEsol+U single point (42 atoms, 80 k-points, spin-polarised): 51 s on 16 vCPUs (Intel Xeon).", "PBEsol+U search for the lowest filling of the orbitals (42 atoms, 2×2×2 k-mesh, spin-polarised, light settings): 5.8 min on 4 vCPUs (Intel Xeon).", "PBEsol+U relaxation (42 atoms, 3×3×3 k-mesh, spin-polarised, 5 steps): 12 s on 16 vCPUs (AMD EPYC).", "PBEsol+U single point with band energies, 2 runs (42 atoms, 80 k-points, spin-polarised): 62 s (bands at 32 k-points) and 91 s (bands at 51 k-points) on 16 vCPUs (Intel Xeon).", "PBEsol+U DFPT permittivity and Born charges with their ground state (42 atoms, 36 k-points, further k-points of its own for the field's response, spin-polarised): 1.7 min on 16 vCPUs (Intel Xeon).", "phonopy, phonon spectrum and thermal properties from given force constants (42 atoms): 13 s on 4 vCPUs (AMD EPYC).", "phonopy, phonon density of states from given force constants (42 atoms): 6 s on 4 vCPUs (AMD EPYC).", "phonopy, phonon dispersion from given force constants (42 atoms): 2 s on 4 vCPUs (AMD EPYC).", "Together these used 141 vCPU-hours."]}}